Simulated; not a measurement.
{"material": "amorphous ZrSiO₄", "defect": "interstitial N", "method": "These results are calculated by density functional theory, in the hybrid HSE06 unless a key names another functional. The film is modelled by 6 periodic cells, with no surface, which were chosen from 8 for a low energy, a wide gap and few dangling bonds. First the learned potential PET-MAD-S 1.6 quenched them from the melt at about 70 K/ps, with springs to keep hot anions from pairing. r²SCAN then aged each by keeping whichever of over 100 local disturbances lowered it, and r²SCAN+rVV10 relaxed it to zero stress. Plain r²SCAN then relaxed its atoms once more. Each site is a random hollow of a cell. The film only relaxes about the defect, and isn't melted or annealed with it, so an impurity that was there during growth may be bonded otherwise. The search can move the defect by a bond or more, and to another place at each charge. Our plane-wave PAW DFT code relaxed each charge at fixed volume and spin, first in r²SCAN (500 eV) from distorted starts and from the neighbouring charges' structures, and then in HSE06 (450 eV) from the best of those, at Γ. Spin–orbit coupling and zero-point motion are left out. Charged cells have Kumagai and Oba's correction, and vertical levels that of Gake et al., both in our own code, with the film's dielectric constants from perturbation theory in r²SCAN, at Γ in one to three of its cells.", "known_error": "In our tests, mostly on vacancies, H and main-group guests in oxides and nitrides, a site's thermodynamic level in HSE06 moved by 0.05 eV in VASP at the same structures (root mean square), by 0.2 in a cell four times as large, and by 0.2 with 60% more starts, which moved a mean of six sites by 0.1. Most hardly moved, and a few by 1 eV or more. Those starts moved HSE06's vertical levels by 0.4 eV, and formation energies in both HSE06 and r²SCAN by 0.2, apart from two sites in Si₃N₄. Where we compared them, HSE06's gaps of such cells lay from about 1.5 eV under measured ones (SiO₂ and AlN) to about 1 over (Nb₂O₅), so whether a level near an edge is in a real film's gap isn't settled.", "check_against_measurements": "In HSE06, eleven vertical levels in amorphous oxides were 0.9 eV from measured absorption, photoemission and detrapping energies (root mean square), which misses our bar of 0.6, though an absorption also has the attraction that these leave out. The error in a change was 1.2 eV, against 2.1 for predicting none. HSE06's thermodynamic levels in two silicate glasses failed against redox potentials in melts: under 80% of pairs were in order, and changes were worse than predicting none. A melt compensates each charge and these cells don't, and the errors follow the defect's charge, by about 1 eV for each unit.", "definitions": "A level is the Fermi level at which two relaxed charges are equal in energy, whatever barrier lies between them. A vertical level keeps the atoms of its first charge, and has no attraction between electron and hole. Each method's edges are its own highest filled and lowest empty levels of the same cell with nothing added. They can be tail states, and they and the film's own traps can lie on the miscoordinated atoms that a fast quench leaves. U is the level at which a charge gains an electron less that at which it loses one. It is given only at sites where every carrier is on or beside the defect, so its mean needn't be the difference of the mean levels. A carrier counts as spread if under about half of it lies in a sphere of 15 atoms' volume. So small a cell can't hold a shallow, hydrogen-like state. A state with no unpaired electron is spin-restricted. Each method has its own state of each charge, which is the lowest that it found, except that one with a spread carrier has to be 0.7 eV lower to count, and one with a carrier trapped elsewhere 0.5 eV. Charges that weren't tried can be lower, as the film itself can trap further carriers. A bond is any contact within 0.45 Å of the covalent radii's sum that no third atom bridges at over 80°. Formation energies have the Fermi level at the method's own valence edge, and exchange atoms with N₂ molecules. They leave out what the glass itself gained, where undoing the defect shows a gain. An atom's spin or share is that in its Voronoi cell.", "charges_tried": ["+1", "0", "−1", "−2", "−3"], "site": "4 of 6", "place_angstrom": [1.1, 9.58, 6.66], "the_host_cells_atoms_by_number_of_bonds_in_r2scan": {"O": {"2": 33, "3": 35, "4": 4}, "Si": {"4": 17, "5": 1}, "Zr": {"6": 12, "7": 6}}, "structure_before_relaxing_made_from_the_r2scan_host": {"lattice_angstrom": [[10.846, 0.21, 0.172], [0.213, 11.21, -0.001], [0.174, 0.002, 11.579]], "positions_angstrom": {"O1": [8.57, 2.97, 5.72], "O2": [5.64, 5.41, 5.76], "O3": [2.3, 5.78, 4.35], "O4": [2.47, 7.05, 11.01], "O5": [10.62, 5.9, 10.34], "O6": [0.46, 8.0, 5.78], "O7": [3.17, 10.49, 6.96], "O8": [10.67, 8.79, 9.89], "O9": [7.76, 0.84, 7.7], "O10": [6.37, 3.26, 7.26], "O11": [8.54, 9.72, 11.1], "O12": [6.51, 10.5, 3.13], "O13": [4.88, 1.15, 6.89], "O14": [5.99, 8.44, 1.15], "O15": [8.59, 6.03, 6.88], "O16": [7.96, 0.76, 4.34], "O17": [9.35, 3.87, 8.25], "O18": [7.89, 5.31, 4.38], "O19": [8.63, 9.18, 2.43], "O20": [5.11, 4.96, 3.17], "O21": [10.16, 7.31, 1.25], "O22": [7.58, 3.14, 3.2], "O23": [6.12, 10.3, 8.49], "O24": [3.49, 7.21, 6.15], "O25": [8.72, 9.7, 8.37], "O26": [3.63, 1.15, 0.22], "O27": [5.93, 10.76, 11.04], "O28": [5.2, 2.65, 4.39], "O29": [7.35, 4.81, 9.73], "O30": [5.32, 3.8, 11.09], "O31": [1.43, 4.14, 6.66], "O32": [4.11, 11.25, 4.72], "O33": [5.93, 7.72, 7.25], "O34": [2.47, 8.64, 8.59], "O35": [10.5, 1.64, 6.96], "O36": [5.76, 6.27, 11.53], "O37": [3.07, 11.15, 2.49], "O38": [9.95, 3.52, 11.6], "O39": [9.89, 1.64, 9.59], "O40": [2.86, 3.35, 3.25], "O41": [3.73, 10.82, 9.44], "O42": [1.37, 2.34, 8.55], "O43": [0.93, -0.23, 8.57], "O44": [7.2, 9.99, 6.17], "O45": [10.65, 5.83, 5.38], "O46": [9.45, 0.94, 0.59], "O47": [3.59, 8.78, 3.79], "O48": [9.92, 4.56, 2.79], "O49": [2.41, 6.13, 8.23], "O50": [8.32, 7.53, 9.67], "O51": [2.47, 1.77, 6.2], "O52": [6.78, 0.91, 1.2], "O53": [3.73, 3.32, 7.87], "O54": [5.7, 1.97, 9.26], "O55": [10.0, 10.4, 5.1], "O56": [10.48, 0.89, 3.0], "O57": [1.19, 0.58, 0.6], "O58": [5.08, 2.56, 1.94], "O59": [4.05, 6.93, 2.04], "O60": [4.88, 8.51, 9.91], "O61": [4.96, 5.71, 9.15], "O62": [3.18, 9.71, 0.42], "O63": [10.66, 6.79, 7.75], "O64": [10.86, 9.95, 1.33], "O65": [8.8, 7.97, 5.36], "O66": [7.84, 5.43, 1.69], "O67": [6.12, 7.45, 3.95], "O68": [1.23, 4.86, 1.47], "O69": [7.8, 2.2, 10.7], "O70": [1.63, 10.22, 4.55], "O71": [11.0, 8.53, 3.45], "O72": [11.0, 3.1, 4.73], "Si73": [10.66, 0.35, 1.49], "Si74": [2.9, 11.24, 0.87], "Si75": [9.88, 7.08, 6.23], "Si76": [3.12, 10.29, 3.84], "Si77": [0.23, 1.2, 8.3], "Si78": [0.4, 9.18, 4.62], "Si79": [2.58, 10.24, 8.44], "Si80": [9.07, 8.97, 9.78], "Si81": [10.16, 8.69, 2.05], "Si82": [5.18, 10.12, 9.76], "Si83": [7.49, 10.5, 7.68], "Si84": [3.55, 0.56, 6.19], "Si85": [9.39, 2.11, 11.12], "Si86": [8.33, 4.58, 2.99], "Si87": [2.26, 2.92, 7.33], "Si88": [5.08, 2.43, 7.86], "Si89": [4.44, 3.47, 3.1], "Si90": [5.85, 5.13, 10.37], "Zr91": [9.0, 5.82, 9.06], "Zr92": [6.68, 3.81, 5.23], "Zr93": [5.59, 1.87, 11.45], "Zr94": [1.73, 6.25, 6.35], "Zr95": [6.93, 6.95, 5.8], "Zr96": [4.05, 6.89, 4.14], "Zr97": [7.11, 10.05, 0.98], "Zr98": [1.15, 4.36, 3.39], "Zr99": [10.35, 5.33, 0.81], "Zr100": [8.01, 9.9, 4.4], "Zr101": [7.82, 2.53, 8.68], "Zr102": [4.26, 7.27, 8.21], "Zr103": [1.16, 7.15, 9.56], "Zr104": [3.88, 7.88, 0.24], "Zr105": [9.87, 1.35, 4.86], "Zr106": [10.11, 4.05, 6.37], "Zr107": [6.4, 1.32, 3.09], "Zr108": [6.13, 6.57, 1.91], "N109": [1.1, 9.58, 6.66]}}, "gap_in_hse06_ev": 5.34, "gap_in_r2scan_ev": 4.04, "levels": [{"charges": "+1/0", "above_valence_edge_in_hse06_ev": 2.2, "below_conduction_edge_in_hse06_ev": 3.14, "above_valence_edge_in_r2scan_ev": 1.34}, {"charges": "0/−1", "above_valence_edge_in_hse06_ev": 2.68, "below_conduction_edge_in_hse06_ev": 2.66, "above_valence_edge_in_r2scan_ev": 1.81}, {"charges": "−1/−2", "above_valence_edge_in_hse06_ev": 3.88, "below_conduction_edge_in_hse06_ev": 1.46, "above_valence_edge_in_r2scan_ev": 3.08}, {"charges": "−2/−3", "above_valence_edge_in_hse06_ev": 2.84, "below_conduction_edge_in_hse06_ev": 2.5, "above_valence_edge_in_r2scan_ev": 2.06}, {"charges": "−1/−3", "above_valence_edge_in_hse06_ev": 3.36, "below_conduction_edge_in_hse06_ev": 1.98, "above_valence_edge_in_r2scan_ev": 2.57}], "vertical_levels": [{"from_charge": "+1", "to_charge": "0", "above_valence_edge_in_hse06_ev": 3.72, "below_conduction_edge_in_hse06_ev": 1.62}, {"from_charge": "0", "to_charge": "+1", "above_valence_edge_in_hse06_ev": 0.62, "below_conduction_edge_in_hse06_ev": 4.72}, {"from_charge": "0", "to_charge": "−1", "above_valence_edge_in_hse06_ev": 4.67, "below_conduction_edge_in_hse06_ev": 0.67}, {"from_charge": "−1", "to_charge": "0", "above_valence_edge_in_hse06_ev": 1.27, "below_conduction_edge_in_hse06_ev": 4.07}, {"from_charge": "−2", "to_charge": "−1", "above_valence_edge_in_hse06_ev": 0.67, "below_conduction_edge_in_hse06_ev": 4.66}, {"from_charge": "−2", "to_charge": "−3", "above_valence_edge_in_hse06_ev": 4.3, "below_conduction_edge_in_hse06_ev": 1.04}, {"from_charge": "−3", "to_charge": "−2", "above_valence_edge_in_hse06_ev": 1.56, "below_conduction_edge_in_hse06_ev": 3.78}], "u_by_charge_in_hse06_ev": {"0": 0.48, "−1": 1.2, "−2": -1.03}, "gained_by_the_glass_itself_in_r2scan_ev": 0.07, "states_in_hse06": [{"charge": "+1", "unpaired_electrons": 2, "carriers": "on or beside the defect", "lowest_of_the_charges_tried_at_fermi_levels": "below 2.20 eV", "formation_energy_in_hse06_ev": 1.34, "formation_energy_in_r2scan_ev": 1.9, "correction_included_in_hse06_ev": 0.23, "bonds_of_the_added_N": "O at 1.21, Zr at 2.24, Zr at 2.40 Å", "new_bonds_between_anions": ["O67–N109 at 1.21 Å"], "atoms_with_most_spin": [{"atom": "N109", "spin": 1.04}, {"atom": "O67", "spin": 0.7, "from_the_added_atom_angstrom": 1.2, "bonds": "N at 1.21, Zr at 2.39 Å"}], "other_minima": [{"uncorrected_energy_over_this_in_hse06_ev": 0.32, "unpaired_electrons": 2}, {"uncorrected_energy_over_this_in_hse06_ev": 0.34, "unpaired_electrons": 0}], "unpaired_electrons_tried_in_either_method": [0, 2], "starts": {"HSE06": 3, "r²SCAN": 31}, "largest_force_ev_per_angstrom": 0.042, "relaxed_positions_of_atoms_that_moved_over_0.15_angstrom": {"O1": [8.35, 2.93, 5.91], "O2": [5.91, 5.83, 5.6], "O4": [2.65, 7.06, 10.92], "O5": [10.79, 5.9, 10.3], "O6": [0.63, 8.04, 5.72], "O7": [2.94, 10.6, 7.01], "O9": [7.6, 0.85, 7.69], "O10": [6.19, 3.38, 7.17], "O11": [8.49, 9.54, 11.21], "O13": [4.74, 1.17, 7.0], "O14": [5.71, 8.74, 1.1], "O15": [8.7, 6.14, 6.92], "O16": [7.94, 0.71, 4.49], "O17": [9.39, 3.92, 8.11], "O18": [8.23, 5.11, 4.55], "O20": [4.97, 4.7, 3.63], "O24": [3.61, 7.1, 6.19], "O25": [8.65, 9.79, 8.53], "O27": [6.01, 10.89, 10.92], "O28": [5.21, 2.39, 4.46], "O29": [7.41, 4.81, 9.55], "O30": [5.56, 3.94, 11.25], "O31": [1.31, 4.15, 6.5], "O32": [4.23, 11.01, 4.88], "O33": [5.95, 7.73, 7.66], "O35": [10.45, 1.32, 6.88], "O36": [5.85, 6.31, 11.4], "O37": [3.47, 11.1, 2.54], "O38": [9.89, 3.64, 11.45], "O39": [9.83, 1.72, 9.45], "O40": [2.71, 3.16, 3.44], "O42": [1.31, 2.27, 8.34], "O43": [0.86, -0.25, 8.76], "O44": [7.28, 9.75, 6.27], "O45": [10.73, 5.95, 5.28], "O46": [9.58, 1.05, 0.48], "O47": [3.81, 8.59, 3.68], "O48": [9.89, 4.63, 2.6], "O50": [8.41, 7.46, 9.57], "O51": [2.46, 1.79, 5.98], "O53": [3.58, 3.39, 7.71], "O54": [5.61, 2.22, 9.26], "O55": [10.13, 10.38, 4.95], "O56": [10.33, 0.95, 2.99], "O57": [1.29, 0.6, 0.88], "O58": [5.04, 2.89, 1.96], "O59": [4.14, 6.46, 1.97], "O61": [4.91, 5.55, 9.09], "O65": [8.95, 8.07, 5.44], "O66": [7.43, 5.23, 1.9], "O67": [6.33, 7.32, 3.32], "O68": [1.36, 4.79, 1.55], "O70": [1.81, 10.08, 4.35], "O72": [10.74, 3.21, 4.68], "Si75": [10.07, 7.2, 6.21], "Si76": [3.36, 10.13, 3.82], "Si78": [0.52, 9.14, 4.5], "Si87": [2.14, 2.91, 7.12], "Si88": [4.94, 2.53, 7.83], "Si89": [4.28, 3.22, 3.37], "Si90": [5.96, 5.18, 10.21], "Zr91": [9.2, 5.78, 9.05], "Zr92": [6.59, 3.95, 5.22], "Zr95": [7.1, 7.31, 6.27], "Zr96": [4.19, 6.71, 4.2], "Zr99": [10.57, 5.32, 0.74], "Zr101": [7.79, 2.59, 8.51], "Zr102": [4.19, 7.25, 8.37], "Zr104": [4.04, 7.91, 0.39], "Zr106": [9.8, 4.26, 6.15], "Zr108": [5.5, 5.07, 1.45], "N109": [6.52, 8.08, 4.24]}}, {"charge": "0", "unpaired_electrons": 1, "carriers": "on or beside the defect", "lowest_of_the_charges_tried_at_fermi_levels": "above 2.20 eV and below 2.68 eV", "formation_energy_in_hse06_ev": 3.54, "formation_energy_in_r2scan_ev": 3.25, "bonds_of_the_added_N": "O at 1.29, Zr at 2.13, Zr at 2.42 Å", "new_bonds_between_anions": ["O67–N109 at 1.29 Å"], "atoms_with_most_spin": [{"atom": "N109", "spin": 0.51}, {"atom": "O67", "spin": 0.39, "from_the_added_atom_angstrom": 1.3, "bonds": "N at 1.29, Zr at 2.15 Å"}], "other_minima": [{"uncorrected_energy_over_this_in_hse06_ev": 0.12, "unpaired_electrons": 1}], "unpaired_electrons_tried_in_either_method": [1, 3], "starts": {"HSE06": 2, "r²SCAN": 32}, "largest_force_ev_per_angstrom": 0.01, "relaxed_positions_of_atoms_that_moved_over_0.15_angstrom": {"O1": [8.37, 2.89, 5.91], "O2": [5.94, 5.69, 5.72], "O3": [2.46, 5.77, 4.36], "O4": [2.62, 7.06, 10.92], "O5": [10.79, 5.88, 10.3], "O6": [0.6, 8.04, 5.71], "O7": [2.91, 10.61, 7.01], "O9": [7.61, 0.84, 7.73], "O10": [6.2, 3.31, 7.18], "O11": [8.48, 9.53, 11.21], "O13": [4.72, 1.13, 6.99], "O14": [5.68, 8.74, 1.07], "O15": [8.72, 6.11, 6.91], "O16": [7.89, 0.67, 4.49], "O17": [9.39, 3.9, 8.1], "O18": [8.23, 5.08, 4.55], "O20": [5.02, 4.72, 3.61], "O24": [3.65, 7.17, 6.21], "O25": [8.66, 9.77, 8.55], "O27": [5.98, 10.9, 10.93], "O28": [5.2, 2.4, 4.45], "O29": [7.41, 4.8, 9.53], "O30": [5.57, 3.95, 11.25], "O31": [1.33, 4.17, 6.49], "O32": [4.17, 10.99, 4.86], "O33": [6.01, 7.71, 7.72], "O35": [10.44, 1.28, 6.88], "O36": [5.88, 6.33, 11.38], "O37": [3.38, 11.16, 2.54], "O38": [9.91, 3.63, 11.47], "O39": [9.83, 1.72, 9.46], "O40": [2.73, 3.19, 3.43], "O42": [1.29, 2.27, 8.31], "O43": [0.85, -0.24, 8.79], "O44": [7.28, 9.78, 6.3], "O45": [10.73, 5.95, 5.27], "O46": [9.53, 1.04, 0.48], "O47": [3.69, 8.63, 3.56], "O48": [9.91, 4.62, 2.6], "O50": [8.42, 7.44, 9.6], "O51": [2.45, 1.8, 5.97], "O53": [3.58, 3.37, 7.72], "O54": [5.59, 2.19, 9.28], "O55": [10.05, 10.36, 4.95], "O56": [10.3, 0.95, 2.99], "O57": [1.24, 0.61, 0.84], "O58": [5.05, 2.91, 1.94], "O59": [4.15, 6.46, 1.92], "O61": [4.9, 5.55, 9.09], "O65": [8.92, 8.03, 5.44], "O66": [7.47, 5.2, 1.89], "O67": [6.29, 7.29, 3.36], "O68": [1.36, 4.84, 1.57], "O70": [1.74, 10.11, 4.35], "O72": [10.75, 3.19, 4.69], "Si75": [10.05, 7.17, 6.21], "Si76": [3.27, 10.15, 3.79], "Si87": [2.14, 2.92, 7.11], "Si88": [4.94, 2.49, 7.84], "Si89": [4.3, 3.26, 3.36], "Si90": [5.97, 5.19, 10.2], "Zr91": [9.21, 5.78, 9.03], "Zr95": [7.05, 7.29, 6.23], "Zr96": [4.36, 6.84, 4.18], "Zr99": [10.58, 5.33, 0.75], "Zr101": [7.79, 2.6, 8.53], "Zr104": [4.0, 7.92, 0.4], "Zr106": [9.81, 4.25, 6.14], "Zr108": [5.54, 5.1, 1.44], "N109": [6.3, 8.07, 4.4]}}, {"charge": "−1", "unpaired_electrons": 0, "carriers": "on or beside the defect", "lowest_of_the_charges_tried_at_fermi_levels": "above 2.68 eV and below 3.36 eV", "formation_energy_in_hse06_ev": 6.22, "formation_energy_in_r2scan_ev": 5.06, "correction_included_in_hse06_ev": 0.02, "bonds_of_the_added_N": "O at 1.41, Zr at 2.09, Zr at 2.27, Zr at 2.30 Å", "new_bonds_between_anions": ["O67–N109 at 1.41 Å"], "unpaired_electrons_tried_in_either_method": [0, 2], "starts": {"HSE06": 1, "r²SCAN": 42}, "largest_force_ev_per_angstrom": 0.034, "relaxed_positions_of_atoms_that_moved_over_0.15_angstrom": {"O1": [8.4, 2.87, 5.87], "O2": [5.91, 5.68, 5.68], "O3": [2.51, 5.8, 4.37], "O7": [2.89, 10.62, 7.0], "O9": [7.6, 0.84, 7.7], "O10": [6.21, 3.29, 7.15], "O11": [8.46, 9.47, 11.24], "O13": [4.73, 1.11, 6.99], "O14": [5.81, 8.42, 1.08], "O15": [8.74, 6.08, 6.89], "O16": [7.78, 0.64, 4.52], "O17": [9.44, 3.87, 8.07], "O18": [8.32, 5.03, 4.51], "O20": [5.25, 4.83, 3.32], "O24": [3.65, 7.17, 6.24], "O25": [8.7, 9.83, 8.6], "O29": [7.41, 4.69, 9.45], "O30": [5.59, 3.87, 11.28], "O31": [1.37, 4.19, 6.5], "O32": [4.16, 11.0, 4.86], "O33": [5.95, 7.68, 7.77], "O35": [10.43, 1.21, 6.89], "O36": [6.33, 6.3, 11.3], "O37": [3.35, 11.22, 2.55], "O38": [9.85, 3.64, 11.43], "O39": [9.84, 1.72, 9.45], "O42": [1.3, 2.25, 8.28], "O43": [0.86, -0.26, 8.81], "O44": [7.26, 9.74, 6.38], "O45": [10.77, 5.96, 5.27], "O46": [9.53, 1.05, 0.46], "O47": [3.66, 8.66, 3.55], "O48": [10.07, 4.32, 2.66], "O50": [8.44, 7.44, 9.51], "O51": [2.47, 1.82, 5.95], "O53": [3.61, 3.35, 7.73], "O54": [5.61, 2.15, 9.26], "O56": [10.2, 0.97, 3.01], "O57": [1.2, 0.7, 0.91], "O59": [4.15, 6.63, 1.89], "O60": [4.77, 8.52, 10.09], "O61": [4.89, 5.55, 9.28], "O62": [3.02, 9.8, 0.52], "O63": [10.8, 6.86, 7.72], "O64": [10.73, 10.04, 1.36], "O66": [7.99, 5.33, 1.78], "O67": [6.39, 7.23, 3.49], "O68": [1.21, 5.09, 1.56], "O69": [7.77, 2.19, 10.55], "O70": [1.69, 10.13, 4.34], "O72": [10.83, 3.12, 4.76], "Si74": [2.92, 11.36, 0.98], "Si75": [10.05, 7.16, 6.21], "Si76": [3.24, 10.19, 3.79], "Si77": [0.16, 1.08, 8.21], "Si85": [9.35, 2.19, 10.98], "Si86": [8.5, 4.41, 3.01], "Si87": [2.17, 2.93, 7.11], "Si90": [6.03, 5.07, 10.3], "Zr91": [9.18, 5.72, 9.01], "Zr95": [7.04, 7.27, 6.28], "Zr96": [4.38, 6.9, 4.23], "Zr100": [7.86, 9.77, 4.44], "Zr101": [7.79, 2.6, 8.51], "Zr102": [4.21, 7.19, 8.45], "Zr104": [3.78, 8.01, 0.43], "Zr105": [9.69, 1.3, 4.94], "Zr106": [9.87, 4.23, 6.1], "Zr108": [6.14, 6.39, 1.68], "N109": [6.27, 8.16, 4.56]}}, {"charge": "−2", "unpaired_electrons": 1, "carriers": "on or beside the defect", "formation_energy_in_hse06_ev": 10.09, "formation_energy_in_r2scan_ev": 8.13, "correction_included_in_hse06_ev": 0.26, "bonds_of_the_added_N": "Si at 1.73, Zr at 2.23, Zr at 2.26 Å", "atoms_with_most_spin": [{"atom": "N109", "spin": 0.81}], "other_minima": [{"uncorrected_energy_over_this_in_hse06_ev": 0.43, "unpaired_electrons": 1}], "unpaired_electrons_tried_in_either_method": [1], "starts": {"HSE06": 2, "r²SCAN": 37}, "largest_force_ev_per_angstrom": 0.038, "relaxed_positions_of_atoms_that_moved_over_0.15_angstrom": {"O1": [8.4, 3.64, 5.62], "O2": [5.96, 5.64, 6.39], "O3": [1.79, 5.98, 4.0], "O4": [2.54, 7.13, 11.22], "O6": [-0.13, 7.77, 5.87], "O8": [10.63, 8.64, 9.92], "O11": [8.49, 9.48, 11.22], "O12": [6.68, 10.6, 3.37], "O13": [4.77, 1.09, 7.0], "O14": [6.1, 8.41, 1.53], "O15": [8.39, 6.68, 6.84], "O16": [8.39, 0.85, 4.34], "O17": [9.05, 3.87, 8.12], "O18": [7.52, 5.63, 3.98], "O19": [8.81, 9.44, 2.43], "O20": [5.17, 4.78, 3.4], "O21": [10.15, 7.28, 1.43], "O24": [3.48, 6.11, 5.84], "O25": [8.81, 9.88, 8.57], "O26": [3.68, 1.28, 0.12], "O27": [6.06, 10.85, 11.1], "O28": [5.3, 2.58, 4.53], "O29": [7.48, 4.89, 9.88], "O30": [5.64, 3.8, 11.4], "O31": [1.57, 4.11, 6.15], "O33": [5.25, 7.94, 7.25], "O34": [2.27, 8.81, 8.89], "O36": [5.78, 6.31, 11.74], "O37": [2.98, 11.56, 2.41], "O39": [9.9, 1.77, 9.46], "O42": [1.25, 2.68, 8.31], "O43": [1.11, 0.07, 8.58], "O44": [7.36, 9.73, 6.29], "O45": [10.26, 5.69, 5.13], "O46": [9.55, 0.77, 0.32], "O47": [3.4, 9.11, 3.36], "O49": [2.31, 6.31, 8.11], "O50": [8.29, 7.52, 9.49], "O52": [6.91, 0.9, 1.33], "O53": [3.71, 3.43, 7.67], "O54": [5.61, 2.13, 9.29], "O55": [10.17, 10.31, 5.31], "O56": [10.62, 0.8, 2.68], "O57": [1.28, 0.46, 0.28], "O58": [5.08, 2.37, 2.11], "O60": [5.08, 8.55, 10.22], "O61": [5.01, 5.48, 9.38], "O62": [3.42, 9.82, 0.57], "O63": [10.68, 5.73, 7.61], "O64": [11.02, 9.8, 1.17], "O65": [8.49, 7.94, 4.71], "O66": [7.79, 5.42, 1.51], "O67": [5.58, 7.45, 4.22], "O68": [1.1, 4.67, 1.31], "O69": [7.8, 2.07, 10.64], "O70": [1.51, 10.62, 4.42], "O71": [11.08, 8.67, 3.51], "O72": [10.95, 3.01, 4.59], "Si73": [10.78, 0.21, 1.19], "Si74": [3.0, 11.35, 0.78], "Si75": [9.46, 7.02, 5.65], "Si76": [3.0, 10.6, 3.68], "Si77": [0.26, 1.37, 8.19], "Si78": [0.62, 9.08, 4.81], "Si86": [8.25, 4.66, 2.87], "Si87": [2.25, 3.01, 7.07], "Si89": [4.44, 3.33, 3.26], "Si90": [6.02, 5.15, 10.61], "Zr92": [6.57, 4.13, 5.2], "Zr93": [5.72, 1.86, 11.58], "Zr94": [1.44, 6.26, 6.22], "Zr95": [6.61, 7.51, 5.94], "Zr96": [3.47, 7.22, 4.05], "Zr98": [1.07, 4.31, 3.25], "Zr100": [8.26, 10.01, 4.43], "Zr102": [4.37, 6.27, 7.69], "Zr103": [1.35, 7.23, 9.71], "Zr104": [4.03, 7.92, 0.33], "Zr105": [10.42, 1.09, 4.61], "Zr107": [6.64, 1.42, 3.22], "Zr108": [6.07, 6.49, 2.27], "N109": [2.01, 8.26, 5.42]}}, {"charge": "−3", "unpaired_electrons": 0, "lowest_of_the_charges_tried_at_fermi_levels": "above 3.36 eV", "formation_energy_in_hse06_ev": 12.94, "formation_energy_in_r2scan_ev": 10.19, "correction_included_in_hse06_ev": 0.86, "bonds_of_the_added_N": "Si at 1.70, Zr at 2.07, Zr at 2.11 Å", "unpaired_electrons_tried_in_either_method": [0], "starts": {"HSE06": 1, "r²SCAN": 18}, "largest_force_ev_per_angstrom": 0.011, "relaxed_positions_of_atoms_that_moved_over_0.15_angstrom": {"O1": [8.38, 3.68, 5.59], "O2": [5.93, 5.64, 6.37], "O3": [1.79, 5.89, 3.92], "O4": [2.52, 7.14, 11.2], "O6": [-0.22, 7.84, 5.99], "O8": [10.62, 8.64, 9.92], "O10": [6.28, 3.19, 7.15], "O11": [8.48, 9.49, 11.23], "O12": [6.71, 10.61, 3.37], "O13": [4.75, 1.07, 6.96], "O14": [6.07, 8.42, 1.51], "O15": [8.32, 6.7, 6.89], "O16": [8.42, 0.85, 4.35], "O17": [9.04, 3.87, 8.1], "O18": [7.48, 5.64, 3.95], "O19": [8.8, 9.42, 2.44], "O20": [5.17, 4.74, 3.37], "O24": [3.46, 6.06, 5.81], "O25": [8.78, 9.86, 8.58], "O26": [3.66, 1.31, 0.1], "O27": [6.04, 10.86, 11.11], "O28": [5.32, 2.54, 4.51], "O30": [5.62, 3.79, 11.38], "O31": [1.53, 4.11, 6.13], "O33": [5.2, 7.93, 7.25], "O34": [2.25, 8.82, 8.9], "O36": [5.77, 6.3, 11.71], "O37": [2.98, 11.58, 2.39], "O39": [9.9, 1.79, 9.45], "O42": [1.28, 2.65, 8.29], "O43": [1.07, 0.06, 8.59], "O44": [7.34, 9.76, 6.3], "O45": [10.23, 5.76, 5.16], "O46": [9.54, 0.76, 0.3], "O47": [3.38, 9.09, 3.16], "O49": [2.27, 6.32, 8.08], "O52": [6.93, 0.89, 1.32], "O53": [3.71, 3.42, 7.61], "O54": [5.58, 2.13, 9.26], "O55": [10.2, 10.29, 5.3], "O56": [10.61, 0.85, 2.66], "O57": [1.26, 0.49, 0.27], "O58": [5.11, 2.34, 2.08], "O59": [4.02, 6.77, 2.09], "O60": [5.07, 8.55, 10.24], "O61": [4.96, 5.46, 9.35], "O62": [3.39, 9.85, 0.5], "O63": [10.63, 5.75, 7.61], "O64": [11.03, 9.82, 1.22], "O65": [8.44, 7.95, 4.76], "O66": [7.8, 5.43, 1.49], "O67": [5.54, 7.46, 4.21], "O68": [1.09, 4.62, 1.24], "O69": [7.78, 2.06, 10.63], "O70": [1.51, 10.59, 4.37], "O72": [10.93, 3.01, 4.57], "Si73": [10.77, 0.22, 1.19], "Si74": [2.99, 11.38, 0.76], "Si75": [9.41, 7.06, 5.73], "Si76": [2.99, 10.55, 3.63], "Si77": [0.25, 1.37, 8.19], "Si78": [0.64, 8.99, 4.85], "Si86": [8.25, 4.69, 2.86], "Si87": [2.24, 3.0, 7.02], "Si89": [4.46, 3.28, 3.23], "Si90": [5.98, 5.14, 10.57], "Zr92": [6.56, 4.15, 5.17], "Zr93": [5.71, 1.86, 11.57], "Zr94": [1.4, 6.33, 6.13], "Zr95": [6.56, 7.51, 5.93], "Zr96": [3.4, 7.26, 4.07], "Zr98": [1.1, 4.25, 3.19], "Zr99": [10.2, 5.33, 0.74], "Zr100": [8.29, 10.01, 4.45], "Zr101": [7.67, 2.55, 8.64], "Zr102": [4.31, 6.25, 7.65], "Zr103": [1.34, 7.23, 9.69], "Zr104": [4.0, 7.95, 0.35], "Zr105": [10.47, 1.07, 4.62], "Zr107": [6.69, 1.42, 3.21], "Zr108": [6.02, 6.48, 2.26], "N109": [2.05, 8.18, 5.34]}}]}